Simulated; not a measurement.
{"reaction": "AlMe2 → AlMe + Me", "what": "Loss of Me from dimethylaluminium as a radical, in the gas", "ligands": {"Me": "methyl"}, "about": "Each species is calculated as one uncharged molecule in vacuum, in its lowest form found, whatever its form in a real solid, liquid or vapour. Molecules are chosen to fill series, and some have never been made.", "series": ["Loss of Me from MMe2 as a radical, in the gas", "Loss of X from AlX2 as a radical, in the gas", "Loss of Me from AlMeₙ as a radical, in the gas"], "method": {"program": "The DFT code, in Gaussian basis sets, with all electrons and scalar relativity (X2C).", "structures": "Shapes, conformers and spins were searched with the learned potential OrbMol-v2. The lowest few of each spin were then relaxed in PBE0-D3(BJ), which also gave the harmonic vibrations. That used x2c-TZVPPall on C and H, and the energies' basis on other atoms.", "energies": "Single points on those structures, each with a search for lower electronic states, in x2c-TZVPPall (quadruple zeta from K on) with added diffuse functions, and with no counterpoise correction. Open shells are unrestricted, and so is a singlet where that lowers it. Each species has the spin that is lowest in ωB97M-V, which is the main method. ωB97M(2) is a double hybrid.", "CCSD(T)": "On restricted Hartree–Fock orbitals, in x2c-TZVPPall, plus MP2's change on going to x2c-QZVPPall with added diffuse functions. Hf to Hg instead have cc-pwCVTZ-PP and cc-pwCVQZ-PP, with core potentials. The valence is correlated, with any shells just under it, and the rest is frozen. It isn't extrapolated to a complete basis.", "thermal_terms": "An ideal gas at 1 bar, of rigid rotors with PBE0-D3(BJ)'s unscaled harmonic vibrations. The entropy of modes under about 100 cm⁻¹ is damped by Grimme's formula. Only one conformer counts, so entropies and free energies of floppy molecules are rough. All the methods share these terms, and the spin–orbit shift.", "charges_and_bond_orders": "Intrinsic charges and spin populations come from the DFT code's own form of intrinsic atomic orbitals, and bond orders are Wiberg–Mayer indices in similar orbitals.", "spin_orbit_coupling": "Only degenerate radicals' first-order lowering is counted, from their PBE0 orbitals, or for a free atom from the DFT code's built-in PBE atom."}, "check_against_measurements": "This reaction counts as unchecked, as the check had too few cases like it. On 36 measured main-group bond enthalpies (nearly all to H, halogens or alkyls, and none of them to Ga or In), ωB97M-V is off by a mean of 10 kJ/mol (3.1%), and passes the marks that were set beforehand.", "check_of_the_search": "Of 139 random reactions that were searched again, with 2.5 times the effort and other random starts, 0 of 263 species and 2 of 32 saddles came out over 4 kJ/mol lower. The largest fall in a barrier was 41 kJ/mol (13%). The reaction enthalpies moved by a mean of 0.1 kJ/mol (0.04%). That leaves out 1 whose repeat hadn't ended.", "products_less_reactants": {"enthalpy_at_298_K_kJ_per_mol": {"ωB97M-V": 176.3, "PBE0-D3(BJ)": 196.9, "r²SCAN-D4": 199.2, "ωB97M(2)": 181.9, "CCSD(T)": 177.5}, "agreement": "The 5 values agree on its sign. They span 23 kJ/mol, or 13% of ωB97M-V's.", "its_parts_kJ_per_mol": {"ωB97M-V electronic energy": 189.3, "spin–orbit shift": 0.0, "PBE0-D3(BJ) zero-point energy": -16.7, "heating to 298 K": 3.8}, "PBE0-D3(BJ)_entropy_at_298_K_J_per_mol_K": 123, "ωB97M-V_Gibbs_energy_at_1_bar_kJ_per_mol": {"298 K": 140, "500 K": 113, "700 K": 86}, "D3(BJ)_dispersion's_part_of_PBE0's_value_kJ_per_mol": 4.2}, "the_broken_bond_in_PBE0-D3(BJ)": {"ligand": "Me", "distances_Å": {"Al–C": 1.969}, "bond_order": 0.87, "relaxed_force_constant_N_per_m": 207, "ligand's_intrinsic_charge_e": -0.38, "ligand's_Bader_charge_e": -0.75, "electronic_energy_to_part_the_unrelaxed_fragments_kJ_per_mol": 246, "their_relaxation_afterwards_kJ_per_mol": {"the rest": -1, "the ligand": -37}}, "ceilings_on_the_rate": {"method": "A rough ceiling, as no path was searched: the equilibrium constant, times the rate at which the two products would rejoin if every collision of hard spheres 5 Å across did so, and at most kT/h. A barrier to rejoining, a change of spin or the need to line up makes the real rate lower, perhaps by powers of ten. It's the forward rate alone, in the high-pressure limit, so a small molecule at a reactor's pressure can be far slower, and a surface far faster. The rates aren't checked against measurements, and an error of 10 kJ/mol changes one 8-fold at 300 °C. The methods share their entropies, whose error can be tenfold too, and isn't in the spread.", "200 °C": {"log10_of_the_rate_per_s": {"ωB97M-V": -2.8, "PBE0-D3(BJ)": -5.1, "r²SCAN-D4": -5.3, "ωB97M(2)": -3.4, "CCSD(T)": -2.9}, "spread_across_methods_in_powers_of_ten": 2.5, "in_ωB97M-V": {"set_by": "the products' parting", "ΔH_kJ_per_mol": 176, "log10_of_the_prefactor_of_exp(−ΔH/RT)_per_s": 16.7}}, "300 °C": {"log10_of_the_rate_per_s": {"ωB97M-V": 0.6, "PBE0-D3(BJ)": -1.2, "r²SCAN-D4": -1.4, "ωB97M(2)": 0.1, "CCSD(T)": 0.5}, "spread_across_methods_in_powers_of_ten": 2.1, "in_ωB97M-V": {"set_by": "the products' parting", "ΔH_kJ_per_mol": 175, "log10_of_the_prefactor_of_exp(−ΔH/RT)_per_s": 16.6}}, "400 °C": {"log10_of_the_rate_per_s": {"ωB97M-V": 3.0, "PBE0-D3(BJ)": 1.4, "r²SCAN-D4": 1.3, "ωB97M(2)": 2.6, "CCSD(T)": 2.9}, "spread_across_methods_in_powers_of_ten": 1.8, "in_ωB97M-V": {"set_by": "the products' parting", "ΔH_kJ_per_mol": 175, "log10_of_the_prefactor_of_exp(−ΔH/RT)_per_s": 16.6}}}, "species": [{"species": "AlMe2", "name": "dimethylaluminium", "formula": "C2H6Al", "spin": "doublet", "⟨S²⟩_in_ωB97M-V": 0.751, "starts_relaxed": {"by the learned potential": 16, "by DFT, until clearly higher": 1}, "in_PBE0-D3(BJ)": {"bonds_to_the_centre": [{"ligand": "Me", "count": 2, "distances_Å": {"Al–C": 1.969}, "bond_order": 0.87, "relaxed_force_constant_N_per_m": 207, "ligand's_intrinsic_charge_e": -0.38}], "angles_degrees": {"C–Al–C": [118]}, "centre's_charge_e": {"intrinsic": 0.76, "Bader": 1.49}, "centre's_intrinsic_spin_population": 0.82, "dipole_moment_D": 0.43, "highest_filled_level_eV": -4.98, "orbital_gap_eV": 3.22, "zero_point_energy_kJ_per_mol": 182.5, "entropy_at_298_K_J_per_mol_K": 312, "strongest_harmonic_infrared_bands_[cm⁻¹,km/mol]": [[672, 60], [738, 74], [1185, 15], [3021, 20], [3096, 20]], "atoms_Å": "Al 0.000 0.000 0.000; C 1.318 0.238 1.444; H 0.907 0.658 2.362; H 1.767 -0.732 1.685; H 2.128 0.891 1.100; C 0.656 -0.666 -1.733; H 1.182 -1.616 -1.586; H -0.125 -0.820 -2.479; H 1.383 0.043 -2.143"}}, {"species": "AlMe", "name": "methylaluminium", "formula": "CH3Al", "spin": "singlet", "spins_tried": ["singlet", "triplet"], "starts_relaxed": {"by the learned potential": 22, "by DFT, until clearly higher": 6}, "in_PBE0-D3(BJ)": {"bonds_to_the_centre": [{"ligand": "Me", "count": 1, "distances_Å": {"Al–C": 1.987}, "bond_order": 0.87, "relaxed_force_constant_N_per_m": 189, "ligand's_intrinsic_charge_e": -0.43}], "centre's_charge_e": {"intrinsic": 0.43, "Bader": 0.8}, "dipole_moment_D": 0.7, "highest_filled_level_eV": -5.6, "orbital_gap_eV": 4.2, "zero_point_energy_kJ_per_mol": 87.6, "entropy_at_298_K_J_per_mol_K": 240, "strongest_harmonic_infrared_bands_[cm⁻¹,km/mol]": [[446, 14], [579, 73], [1182, 41], [1417, 29], [3081, 24]], "atoms_Å": "Al 0.000 0.000 0.000; C 1.125 -0.850 -1.401; H 0.805 -0.559 -2.409; H 2.180 -0.566 -1.302; H 1.080 -1.945 -1.352"}}, {"species": "Me", "name": "methyl radical", "formula": "CH3", "smiles": "[CH3]", "spin": "doublet", "⟨S²⟩_in_ωB97M-V": 0.753}], "run_times": ["search over shapes, conformers and spins, with the learned potential OrbMol-v2, 3 runs (4 to 9 atoms): 14 to 30 s each on 4 vCPUs (AMD EPYC).", "PBE0-D3(BJ) relaxations and vibrations, in the DFT code, 3 runs (4 to 9 atoms): 14 to 30 s each on 4 vCPUs (AMD EPYC, Intel Xeon).", "single points in four functionals, with PBE0's charges and bond orders, in the DFT code, 3 runs (4 to 9 atoms): 15 to 47 s each on 4 vCPUs (AMD EPYC).", "CCSD(T) in a triple-zeta basis, and MP2 in a quadruple-zeta one, in the DFT code (9 atoms): 18 s on 8 vCPUs (AMD EPYC).", "CCSD(T) in a triple-zeta basis, and MP2 in a quadruple-zeta one, in the DFT code, 2 runs (4 to 5 atoms): 4 to 7 s each on 4 vCPUs (AMD EPYC).", "PBE0-D3(BJ) single points of the two unrelaxed fragments, in the DFT code (5 atoms): 6 s on 4 vCPUs (AMD EPYC)."]}